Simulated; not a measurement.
{"material": "amorphous Al₆₇Si₃₃ oxide", "family": "silicate glasses and oxynitrides", "design": {"base": "Al", "second": "Si", "second_percent": 33, "third": null, "third_percent": 0, "fourth": null, "fourth_percent": 0, "nitrogen": 0}, "nominal_atomic_percent": {"Al": 25.14, "O": 62.48, "Si": 12.38}, "method": "One cell of this glass, which learned potentials quenched from the melt and DFT then relaxed. One cell's values scatter about the glass's. Springs kept the hot anions from pairing. So fast a quench leaves more disorder than a real glass has, and the composition may really crystallise or unmix. VASP then calculated the cells in r²SCAN+rVV10 at one k-point, without spin. A cell counts as relaxed if no force is over 0.15 eV/Å. A learned potential proposes how the ions follow a strain or a field, and directions in which it slides are pinned. That can leave one cell's modulus a fifth too high. The moduli are Voigt's averages, an upper bound. Neighbours are counted within 1.32 times the cation's usual distance to its three nearest anions, and their means are over the cations. The mean bond length averages each kind of bond's median. The formation energy is from the elements' crystals and molecules, whose runs had their own cutoff and k-meshes, with no correction. The electrons' responses are plain r²SCAN's. The spectrum is of independent electrons on a finer mesh, with the empty bands raised by HSE06's shift. Tauc's line is fitted where α is 30,000 to 200,000 per cm, and no gap is given where it ends well below the cells' lowest transitions. The index is at 633 nm, from ε∞ in a finite field, with that spectrum's dispersion.", "check_against_measurements": {"summary": "Against measurements on dense films and bulk glasses of oxides and oxynitrides, this method's mean error, and its root-mean-square error in a change, were: density 1% low and 5% (45 cases); Young's modulus 18% low and 21% (29 cases); index 1% high and 3% (34 cases); dielectric constant κ 3% low and 37% (76 cases); Tauc gap 13% low and 23% (31 cases, and 1 with no value). Over amorphous materials of all sorts, they were 1% high and 2% for 50 bond lengths, and 1% high and 13% for 53 coordination numbers. No formation energy or thermal conductivity was compared.", "properties": {"density": {"bar": "met", "least_change_taken_as_resolved": "12%"}, "Young's modulus": {"bar": "missed, with an error in a change of 21% (23% among films), against a bar of 11% and 64% for predicting no change", "least_change_taken_as_resolved": "26%"}, "refractive index": {"bar": "missed, with an error in a change of 4.1% among films, against a bar of 3.5% and 19% for predicting no change", "least_change_taken_as_resolved": "7%"}, "dielectric constant κ": {"bar": "missed, with an error in a change of 37% (45% among films), against a bar of 15% and 90% for predicting no change", "least_change_taken_as_resolved": "57%"}, "Tauc gap": {"bar": "missed, with an error in a change of 23%, against a bar of 9% and 39% for predicting no change", "least_change_taken_as_resolved": "26%"}, "mean bond length": {"bar": "missed, with an error in a change of 2.7% among films, against a bar of 2% and 22% for predicting no change", "least_change_taken_as_resolved": "4%"}, "mean coordination number": {"bar": "missed, with an error in a change of 13% (15% among films), against a bar of 10% and 69% for predicting no change", "least_change_taken_as_resolved": "17%"}}}, "atoms_in_the_cell": {"Al": 26, "O": 65, "Si": 13}, "density_g_per_cm3": 2.815, "youngs_modulus_gpa": 113.376, "mean_coordination": 4.308, "mean_bond_length_angstrom": 1.75, "formation_energy_ev_per_atom": -3.112, "static_dielectric_constant": 6.648, "refractive_index": 1.598, "tauc_gap_ev": 6.045, "bulk_modulus_gpa": 74.515, "shear_modulus_gpa": 45.481, "electronic_dielectric_constant": 2.52, "hse06_gap_between_levels_at_gamma_ev": 5.703, "failures": [], "structure_from_the_learned_potential": {"cubic_cell_side_angstrom": 10.763, "positions_angstrom": {"Al": [[9.356, 6.958, 5.907], [10.423, 4.922, 7.272], [10.159, 9.034, 0.354], [3.479, 7.992, 3.372], [4.079, 2.421, 4.203], [3.594, 5.498, 10.293], [10.407, 3.055, 10.005], [4.555, 0.855, 1.644], [0.953, 2.839, 5.209], [2.811, 2.876, 0.057], [5.111, 3.932, 1.641], [1.94, 0.74, 6.922], [2.219, 8.314, 10.188], [8.569, 1.203, 0.423], [2.097, 6.622, 7.636], [7.552, 9.43, 4.901], [9.061, 2.429, 3.236], [0.708, 6.158, 0.701], [10.336, 7.686, 8.777], [9.441, 4.55, 1.289], [8.639, 3.51, 5.976], [7.376, 5.191, 3.376], [9.717, 0.697, 5.632], [8.869, 10.174, 2.612], [6.621, 6.386, 0.797], [6.212, 7.86, 6.517]], "O": [[9.601, 4.376, 8.864], [6.133, 3.478, 0.338], [5.824, 7.915, 8.176], [7.002, 1.126, 10.44], [7.606, 2.921, 7.185], [0.697, 1.044, 5.626], [2.799, 6.385, 6.091], [8.182, 6.696, 3.258], [2.312, 6.626, 0.189], [8.593, 4.066, 2.808], [8.924, 5.268, 6.162], [9.933, 9.39, 9.257], [8.396, 1.147, 2.342], [6.083, 5.327, 2.177], [1.463, 4.486, 4.87], [10.317, 7.344, 4.532], [0.196, 4.559, 0.263], [10.424, 6.007, 2.148], [2.325, 2.559, 6.997], [3.599, 6.474, 8.671], [0.687, 0.224, 2.606], [8.718, 6.864, 8.756], [3.061, 6.294, 3.513], [10.433, 3.353, 6.427], [1.421, 7.923, 8.652], [9.838, 8.582, 2.222], [0.996, 0.201, 8.245], [0.066, 2.583, 3.417], [5.568, 2.48, 8.704], [4.956, 8.04, 2.461], [4.806, 0.993, 4.839], [3.425, 10.636, 6.725], [6.773, 4.323, 4.769], [1.392, 4.915, 7.931], [9.296, 0.159, 7.209], [8.769, 2.098, 4.929], [3.08, 0.1, 2.031], [1.36, 2.724, 9.501], [8.197, 5.515, 0.25], [5.211, 6.403, 10.433], [4.123, 4.269, 4.758], [10.546, 7.374, 10.586], [4.8, 2.452, 2.591], [5.596, 6.534, 5.556], [3.899, 8.721, 9.954], [1.244, 9.521, 0.41], [5.297, 4.303, 6.986], [9.769, 1.322, 9.61], [6.977, 4.842, 8.827], [1.994, 8.508, 2.592], [7.275, 9.33, 3.161], [9.109, 10.319, 0.804], [10.665, 6.773, 7.169], [5.951, 9.556, 5.797], [3.712, 9.195, 4.604], [3.564, 4.338, 0.914], [3.369, 3.945, 9.3], [1.75, 2.309, 1.31], [9.064, 10.265, 4.5], [6.99, 8.066, 0.897], [5.74, 10.43, 1.514], [7.93, 8.034, 5.972], [4.281, 1.696, 0.059], [9.256, 2.887, 0.605], [2.36, 2.134, 3.975]], "Si": [[4.406, 10.315, 5.486], [5.826, 2.153, 10.248], [2.708, 5.451, 4.794], [6.154, 8.962, 1.961], [1.317, 1.76, 2.73], [9.724, 7.185, 3.066], [2.158, 3.509, 8.291], [1.786, 9.932, 1.952], [5.477, 4.944, 5.542], [8.378, 5.428, 9.34], [4.737, 7.545, 9.255], [10.184, 0.118, 8.554], [6.405, 3.605, 7.934]]}}, "structure_relaxed_by_dft": {"cubic_cell_side_angstrom": 10.751, "positions_angstrom": {"Al": [[9.352, 6.946, 5.902], [10.412, 4.909, 7.269], [10.148, 9.025, 0.359], [3.481, 7.973, 3.365], [4.075, 2.427, 4.206], [3.59, 5.491, 10.281], [10.407, 3.053, 10.003], [4.54, 0.858, 1.656], [0.954, 2.835, 5.21], [2.803, 2.87, 0.054], [5.102, 3.928, 1.639], [1.944, 0.733, 6.909], [2.223, 8.312, 10.176], [8.562, 1.21, 0.428], [2.077, 6.618, 7.621], [7.552, 9.42, 4.892], [9.043, 2.435, 3.227], [0.715, 6.153, 0.707], [10.321, 7.679, 8.774], [9.436, 4.55, 1.291], [8.629, 3.497, 5.973], [7.363, 5.19, 3.379], [9.71, 0.697, 5.622], [8.862, 10.173, 2.608], [6.612, 6.385, 0.801], [6.214, 7.857, 6.506]], "O": [[9.588, 4.368, 8.857], [6.123, 3.455, 0.343], [5.828, 7.889, 8.163], [7.006, 1.117, 10.412], [7.58, 2.916, 7.169], [0.701, 1.041, 5.618], [2.792, 6.384, 6.079], [8.173, 6.693, 3.261], [2.314, 6.626, 0.192], [8.584, 4.074, 2.806], [8.921, 5.255, 6.149], [9.92, 9.384, 9.249], [8.368, 1.152, 2.34], [6.078, 5.318, 2.17], [1.449, 4.482, 4.863], [10.32, 7.339, 4.534], [0.203, 4.558, 0.257], [10.418, 6.001, 2.149], [2.325, 2.554, 6.972], [3.585, 6.47, 8.661], [0.673, 0.221, 2.612], [8.706, 6.855, 8.741], [3.071, 6.276, 3.498], [10.422, 3.338, 6.429], [1.416, 7.916, 8.648], [9.829, 8.578, 2.221], [1.004, 0.2, 8.238], [0.058, 2.583, 3.418], [5.541, 2.473, 8.694], [4.955, 8.017, 2.446], [4.806, 0.996, 4.83], [3.431, 10.62, 6.721], [6.756, 4.316, 4.765], [1.392, 4.91, 7.914], [9.288, 0.167, 7.201], [8.76, 2.095, 4.921], [3.065, 0.107, 2.045], [1.361, 2.724, 9.481], [8.184, 5.508, 0.254], [5.207, 6.393, 10.422], [4.107, 4.263, 4.76], [10.534, 7.365, 10.579], [4.786, 2.451, 2.589], [5.588, 6.54, 5.538], [3.902, 8.719, 9.941], [1.244, 9.509, 0.416], [5.276, 4.311, 6.984], [9.769, 1.329, 9.604], [6.96, 4.831, 8.825], [1.987, 8.491, 2.603], [7.272, 9.318, 3.154], [9.112, 10.321, 0.804], [10.658, 6.758, 7.168], [5.959, 9.552, 5.791], [3.732, 9.174, 4.594], [3.559, 4.327, 0.908], [3.371, 3.942, 9.287], [1.727, 2.311, 1.3], [9.061, 10.255, 4.492], [6.994, 8.062, 0.886], [5.728, 10.424, 1.52], [7.931, 8.024, 5.961], [4.266, 1.682, 0.063], [9.254, 2.885, 0.617], [2.356, 2.139, 3.97]], "Si": [[4.416, 10.303, 5.479], [5.813, 2.13, 10.234], [2.699, 5.444, 4.784], [6.152, 8.952, 1.954], [1.31, 1.761, 2.727], [9.718, 7.181, 3.067], [2.166, 3.506, 8.271], [1.777, 9.916, 1.961], [5.461, 4.947, 5.538], [8.364, 5.419, 9.332], [4.735, 7.535, 9.242], [10.177, 0.122, 8.548], [6.381, 3.599, 7.926]]}}, "run_times": ["melt and quench on the learned potential PET-MAD-S 1.6, 4 runs (96 to 101 atoms): 2,805 to 3,543 s each on 4 vCPUs (Intel Xeon).", "r²SCAN+rVV10 relaxation in VASP, 6 runs (96 to 104 atoms): 166 to 323 s each on 16 vCPUs (AMD EPYC, Intel Xeon).", "r²SCAN response to a field in VASP, 4 runs (96 to 104 atoms): 669 to 957 s each on 16 vCPUs (AMD EPYC, Intel Xeon).", "r²SCAN+rVV10 force constants in VASP, 4 runs (96 to 104 atoms): 346 to 507 s each on 16 vCPUs (AMD EPYC).", "r²SCAN+rVV10 elastic constants in VASP, 6 runs (96 to 104 atoms): 519 to 802 s each on 16 vCPUs (AMD EPYC, Intel Xeon).", "HSE06 levels in VASP, 4 runs (96 to 104 atoms): 107 to 150 s each on 16 vCPUs (AMD EPYC, Intel Xeon).", "r²SCAN optical spectrum in VASP, 4 runs (96 to 104 atoms): 304 to 625 s each on 16 vCPUs (AMD EPYC, Intel Xeon).", "r²SCAN response to a field in VASP (again, by damped steps, as the Born charges had missed their sum rule) (101 atoms): 939 s on 16 vCPUs (Intel Xeon).", "melt and quench on the learned potential PET-MAD-S 1.6 (with VASP's single points, to correct its pressure), 2 runs (104 atoms): 7,001 to 7,084 s each on 4 vCPUs (AMD EPYC)."]}